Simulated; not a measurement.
{"formula": "CuTa2O6", "space_group": "Pmmm", "property": "magnetic ground state among collinear orders", "method": {"name": "r²SCAN+U (U = 3 eV on Cu)", "program": "dft", "known_error": "It can choose the wrong order, or give one to a crystal that really has none, and on three antiferromagnets of divalent Cu in our tests, r²SCAN with a U made the strongest coupling 1.3 to 1.9 times the measured one. Its competing phases and elements may have used one too. Put on one zero, their energies agreed within 0.13 meV per atom in nine of ten, but about one magnetic run in fifty ended in another state."}, "notes": ["The moments are spins alone, and a site's is that within a sphere whose radius is about 0.4 of its atom's shortest bond.", "A label such as Cu1 counts that element's sites, in the structure's order.", "The values with spin–orbit coupling rest on a further run, with no atom moved and the spins started along c. All the others leave it out.", "In our tests on ten oxides and oxychlorides of divalent Cu, the gap in r²SCAN with a U missed measured ones by 0.4 eV on average, and was from 1.0 too narrow to 0.4 too wide."], "caution": "Some of these results are doubtful; see the notes after them.", "structure": {"cell": {"a": 7.489, "b": 7.522, "c": 7.554}, "sites": [["Cu", "1a", 0, 0, 0], ["Cu", "1b", 0.5, 0, 0], ["Cu", "1c", 0, 0, 0.5], ["Cu", "1f", 0.5, 0.5, 0], ["Ta", "8A", 0.2521, 0.255, 0.2536], ["O", "4u", 0, 0.1879, 0.1826], ["O", "4v", 0.5, 0.2875, 0.3095], ["O", "4w", 0.3109, 0, 0.1831], ["O", "4x", 0.1952, 0.5, 0.2928], ["O", "4y", 0.3127, 0.3155, 0], ["O", "4z", 0.1879, 0.1815, 0.5]], "relaxed_in": "r²SCAN+U (U = 3 eV on Cu)", "starting_structure": "a calculated one from the Open Quantum Materials Database"}, "values": {"magnetic_order": "ferrimagnetic", "kind_of_order_is_decided_in_this_method": false, "net_moment_μB_per_formula_unit": 0.0, "site_moments_μB": {"Cu1": 0.71, "Cu2": -0.7, "Cu3": -0.7, "Cu4": 0.7, "O1": 0.06, "O3": -0.05, "O5": 0.06, "O6": -0.06}, "with_spin_orbit": {"sizes_of_spin_moments_μB": {"Cu": 0.7}}, "without_it_on_the_same_k_points": {"sizes_of_spin_moments_μB": {"Cu": 0.7}}, "list_of_orders": [{"order": "spins opposed in half of the Cu1–Cu2 pairs at 3.74 Å, half of the Cu2–Cu4 pairs at 3.76 Å and none of the Cu1–Cu3 pairs at 3.78 Å", "energy_meV_per_magnetic_atom": -2.6}, {"order": "spins opposed in half of the Cu1–Cu2 pairs at 3.74 Å, half of the Cu2–Cu4 pairs at 3.76 Å and half of the Cu1–Cu3 pairs at 3.78 Å", "energy_meV_per_magnetic_atom": -2.5}, {"order": "the ground state's order (spins opposed in all of the Cu1–Cu2 pairs at 3.74 Å, all of the Cu2–Cu4 pairs at 3.76 Å and all of the Cu1–Cu3 pairs at 3.78 Å)", "energy_meV_per_magnetic_atom": -2.3}, {"order": "parallel spins", "energy_meV_per_magnetic_atom": 0}]}, "ground_state": {"method": "r²SCAN+U", "program": "dft", "energy_above_hull_meV_per_atom": 0}, "notes_on_the_results": {"notes": ["By their coarse meshes of k-points, the list's energies can be several meV off.", "The magnetic order is undecided, since the lowest states are too close to rank with confidence. One of them has a net moment of 0.5 μB per formula unit, and the values are for another. Its opposed Cu moments are equal, as in an antiferromagnet, and it counts as ferrimagnetic only because no symmetry relates their sites. Spins are opposed in all of the Cu1–Cu2 pairs at 3.74 Å and in all of the Cu2–Cu4 pairs at 3.76 Å.", "This is the lowest state found from 28 collinear starts. The list's distances and energies, per Cu, are from rougher runs with fewer k-points, on the structure relaxed from parallel spins. With the full k-points, and relaxed only where that promised a gain, this state lies 2.4 meV per Cu below parallel spins. Relaxing this order promised next to no gain, so its structure is the one to which the parallel start relaxed. The list leaves out further states, from −2.3 up.", "The electrons with a U may settle in several states, and this is the lowest that a search found in this cell."]}}